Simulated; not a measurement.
{"formula": "ZnInAsTe", "space_group": "R3m", "property": "point defect", "of": {"defect": "Zn vacancy"}, "method": {"name": "DD-RSH-CAM supercell at one k-point, with the atoms held where r²SCAN+rVV10 left them after a search in PBEsol, and corrected for its size", "program": "VASP 6.6.1, with our DFT code for the band gap and the permittivities, and pydefect 0.10.1 for the correction", "known_error": "This sort of defect wasn't checked systematically, but donors' levels deeper than 0.1 eV were 0.4 eV from measured ones on average, and anion vacancies' 0.2 eV."}, "notes": ["Charges from +2 to −2 were calculated, in a supercell of 48 atoms whose images lie 11.4 Å apart. There, at one mean-value k-point, away from Γ, VASP relaxed 13 defect structures with PBEsol, and then, with r²SCAN+rVV10, the best at each charge that the defect held. A relaxation stops, often at its first step in the second functional, once it is predicted to gain under 4 meV more in the first or 8 meV in the second, and that gain is counted. One that runs out of steps may have up to 50 meV left. The size correction (after Kumagai and Oba) uses a static permittivity of 12.9.", "Only the nearest neighbours are listed, so longer bonds may be left out.", "The remaining notes are on the crystal's structure and ground state.", "Without spin–orbit coupling, a narrow gap in r²SCAN+rVV10 of a compound of Sb, Te, Hg or Tl can be too wide as well as too narrow.", "With spin–orbit coupling a gap in r²SCAN+rVV10 is usually too narrow, so it needn't be nearer the real one than the gap without."], "caution": "Some of these results are doubtful; see the notes after them.", "values": {"host_band_gap_eV": 1.21, "stable_charges": [2, -2], "further_charges_may_be_stable": true, "transition_levels": [{"charges": "+2/-2", "above_valence_band_eV": 0.23, "below_conduction_band_eV": 0.98}]}, "structure": {"cell": {"a": 4.303, "c": 21.095}, "sites": [["Zn", "3a", 0, 0, 0], ["In", "3a", 0, 0, 0.4875], ["As", "3a", 0, 0, 0.1149], ["Te", "3a", 0, 0, 0.6227]], "relaxed_in": "r²SCAN+rVV10", "starting_structure": "a calculated one, made by putting other elements into a structure from the Materials Project or the Crystallography Open Database and relaxing it with the learned potential PET-OMat"}, "ground_state": {"method": "r²SCAN+rVV10", "program": "our DFT code", "energy_above_hull_meV_per_atom": 10, "magnetic_order": "none"}, "notes_on_the_results": {"notes": ["VASP then ran DD-RSH-CAM on three of the defect's structures and on the perfect cell, with the atoms held. Those are the states that were stable in r²SCAN or might become so, and the hybrid hasn't tested any other charge. The valence-band top is the perfect cell's highest level, moved by r²SCAN's step from its k-point to the true top, and the gap of 1.2 eV is DD-RSH-CAM's by our DFT code. These values leave out spin–orbit coupling, which narrows the ground state's gap by 0.19 eV. DD-RSH-CAM's share of exact exchange falls from 100% at short range to 10% at long range, which is the inverse of the crystal's electronic permittivity, and is half way between at 0.4 Å.", "As the Fermi level rises through the gap, the defect's charge goes from +2 to −2. (+2/−2) lies 0.23 eV above the valence-band top and 0.98 eV below the conduction-band bottom. It takes more than one electron at once (negative U), and there the charge +1 lies at most 0.69 eV higher (as −2 with free holes), 0 lies 0.28 eV higher by a hydrogen-like estimate and −1 lies 0.09 eV higher by a hydrogen-like estimate.", "Counting from the valence-band top, the study from r²SCAN+rVV10's energies, in HSE06's gap of 1.0 eV, has (0/−1) shallow, about 0.035 eV from the valence-band top by a hydrogen-like model; (−1/−2) shallow, about 0.14 eV from the valence-band top by a hydrogen-like model.", "At a charge of −2, its nearest As (at first 2.42 Å away) moves about 0.25 Å inwards, and its 3 nearest Te (at first 2.65 Å away) move about 0.15 Å inwards. At a charge of +2, one Te atom nearby moves 1.7 Å towards the site, and then has 1 As at 2.69 Å, 1 Zn at 2.87 Å and 1 Te at 2.87 Å.", "In DD-RSH-CAM some of the charge is in a band at a charge of −1, so that state is left out.", "At a charge of 0 or above, the vacancy's holes can bond the anions around it in many ways. So further starting structures brought those anions together, or moved one towards the empty site. The most promising new structures, if any, were also relaxed in r²SCAN+rVV10, and count where it finds them clearly lower. A still lower one isn't ruled out. That near the valence-band top, and at so high a charge, (+2/−2) may not lie in the gap at all, given the error of the correction for the cell's size.", "These further numbers aren't settled. A state at a charge of −1 isn't counted, since some of the charge is in a band. If it is counted, then by DD-RSH-CAM's own states, at +2, −1 and −2, (+2/−1) lies 0.09 eV above the valence-band top, and (−1/−2) lies 0.56 eV below the conduction-band bottom. The energy of so spread a hole depends on the cell. At its one k-point, the perfect crystal's highest filled level lies 0.09 eV below the valence-band top, and the hole gains up to 0.17 eV by exchange with itself.", "A charge of 0 or −1 came out stable in r²SCAN, and here its energy is only an estimate, so the level that skips it may be false."]}, "run_times": {"this_property": ["Our DFT code, r²SCAN DFPT permittivity and Born charges with their ground state (4 atoms, 392 k-points, further k-points of its own for the field's response): 95 s on 4 vCPUs (AMD EPYC 9R45).", "Our DFT code, RPA@r²SCAN dielectric matrix at one q-point with its ground state (4 atoms, 4 k-points, 1,012 empty bands, 150 eV screening cutoff): 5 s on 16 vCPUs (AMD EPYC).", "Our DFT code, DD-RSH-CAM single point (4 atoms, 196 k-points): 34 s on 16 vCPUs (AMD EPYC).", "Our DFT code, DD-RSH-CAM's screened stand-in single point with band energies (4 atoms, 196 k-points, bands at 2 k-points): 59 s on 16 vCPUs (AMD EPYC).", "Our DFT code, r²SCAN single point, 2 runs (4 atoms): 5 s (108 k-points) and 6 s (392 k-points) on 4 vCPUs.", "Our DFT code, r²SCAN single point with band energies, 5 runs (4 atoms, 196 k-points): from 7 s (bands at 4 k-points) to 19 s (bands at 150 k-points) on 4 vCPUs, summing to 52 s.", "Our DFT code, HSE06 single point with band energies (4 atoms, 196 k-points, bands at 2 k-points): 53 s on 16 vCPUs (AMD EPYC).", "Our DFT code, r²SCAN DFPT Γ-point phonons, permittivity and Born charges with their ground state (4 atoms, 392 k-points, further k-points of its own for the field's response): 73 s on 16 vCPUs (AMD EPYC).", "pydefect, finite-size charge corrections, 12 runs: 2 s each on 4 vCPUs, summing to 24 s.", "Its runs, timed or not, include those on the perfect crystal, and the semilocal search for the defect's structures."]}}